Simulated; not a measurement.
{"formula": "SnO", "space_group": "P4/nmm", "property": "point defect", "of": {"defect": "interstitial O"}, "method": {"name": "HSE06 supercell at one k-point, with the atoms relaxed from where r²SCAN+rVV10 left them after a search in PBEsol, and corrected for its size, with r²SCAN+rVV10's changes of energy in a larger supercell of 100 atoms", "program": "VASP 6.6.1, with our DFT code for the band gap and the permittivities, and pydefect 0.10.1 for the correction", "known_error": "This sort of defect wasn't checked systematically, but donors' levels deeper than 0.1 eV were 0.3 eV from measured ones on average, and anion vacancies' 0.5 eV; those tests had no larger supercell, no relaxation in the hybrid and no host whose gap r²SCAN closes."}, "notes": ["Charges from 0 to −2 were calculated, in a supercell of 48 atoms whose images lie 9.7 Å apart. There, at one mean-value k-point, away from Γ, VASP relaxed nine defect structures with PBEsol, and then, with r²SCAN+rVV10, the best at each charge that the defect held. A relaxation stops, often at its first step in the second functional, once it is predicted to gain under 4 meV more in the first or 8 meV in the second, and that gain is counted. One that runs out of steps may have up to 50 meV left. The size correction (after Kumagai and Oba) uses a static permittivity of 12 to 22 by axis, from our DFT code's perturbation theory with r²SCAN. That functional gives this crystal next to no gap, so the permittivity is a rough one, from a coarse k-mesh that avoids the points of high symmetry.", "Only the nearest neighbours are listed, so longer bonds may be left out.", "The values leave out spin–orbit coupling."], "caution": "Some of these results are doubtful; see the notes after them.", "values": {"host_band_gap_eV": 0.31, "stable_charges": [0], "further_charges_may_be_stable": true, "transition_levels": []}, "structure": {"origin_choice": 2, "cell": {"a": 3.794, "c": 4.767}, "sites": [["Sn", "2c", 0.25, 0.25, 0.2403], ["O", "2a", 0.75, 0.25, 0]], "relaxed_in": "r²SCAN+rVV10", "starting_structure": "a measured one from the Crystallography Open Database"}, "ground_state": {"method": "r²SCAN+rVV10", "program": "our DFT code", "energy_above_hull_meV_per_atom": 39, "magnetic_order": "none"}, "notes_on_the_results": {"notes": ["VASP then relaxed the perfect cell and three of the defect's structures in HSE06, on the same lattice but without dispersion forces. The perfect cell's atoms moved by up to 0.01 Å, which gained 0.02 eV, and the defect's structures were given the same moves beforehand. The valence-band top is the perfect cell's highest level, moved by r²SCAN's step from its k-point to the true top. The gap of 0.31 eV is HSE06's by our DFT code on r²SCAN's structure, plus the 0.04 eV by which relaxing widened it at the cell's k-point.", "With r²SCAN+rVV10, VASP also relaxed the states that are stable or nearly so in a larger supercell, of 100 atoms whose images lie 12.3 Å apart, and corrected them likewise. That changed their energies by +0.06 eV at 0. HSE06 wasn't run in that cell, and its energies at those charges are given the same changes.", "The defect is neutral at every Fermi level, with no level found in the gap. No positive state was found to be stable in the gap. No negative state was found to be stable in the gap.", "Counting from the valence-band top, the study from r²SCAN+rVV10's energies, in HSE06's gap of 0.27 eV on r²SCAN's structure, has no level in the gap.", "At a charge of 0, it has 1 Sn at 1.91 Å.", "The defect's own relaxation in HSE06 gained 0.02 eV at 0, 0.02 eV at −1 and 0.01 eV at −2.", "No run was made at a positive charge, since the search stops where PBEsol shows no level of the defect's own for more holes, so such a state isn't ruled out.", "In r²SCAN+rVV10 the crystal's bands meet or nearly do, so its step to the valence-band top is rough.", "The remaining notes are on the crystal's structure and ground state.", "Only estimates put some other structures of this formula higher, so one may still be lower. They rest partly on a stored DFT result in our DFT code's r²SCAN+rVV10, and partly on structures that a learned potential relaxed, and DFT didn't.", "The ground state's bands, in r²SCAN+rVV10, touch or overlap only slightly, and that functional can close a real gap."]}, "run_times": {"this_property": ["Our DFT code, r²SCAN single point, 2 runs (4 atoms): 3 s (150 k-points) and 3 s (588 k-points) on 4 vCPUs (AMD EPYC).", "Our DFT code, r²SCAN single point with band energies, 3 runs (4 atoms): from 3 s (320 k-points, bands at 12 k-points) to 4 s (320 k-points, bands at 175 k-points) on 4 vCPUs (AMD EPYC), summing to 10 s.", "Our DFT code, r²SCAN single point with band energies (4 atoms, 320 k-points, bands at 899 k-points): 4 s on 16 vCPUs (AMD EPYC).", "Our DFT code, HSE06 single point with band energies (4 atoms, 216 k-points, bands at 1 k-point): 10 s on 16 vCPUs (AMD EPYC).", "Our DFT code, r²SCAN DFPT permittivity and Born charges with their ground state (4 atoms, 108 k-points): 29 s on 4 vCPUs (AMD EPYC).", "Our DFT code, r²SCAN DFPT Γ-point phonons with their ground state (4 atoms, 108 k-points): 23 s on 4 vCPUs (AMD EPYC).", "pydefect, finite-size charge corrections, 8 runs: 2 to 3 s each on 4 vCPUs (AMD EPYC), summing to 17 s.", "Its runs, timed or not, include those on the perfect crystal, and the semilocal search for the defect's structures."]}}